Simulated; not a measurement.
{"reaction": "Y(OEt)3 → Y(OH)(OEt)2 + C2H4", "what": "Loss of an alkene from OEt in triethoxoyttrium, in the gas", "ligands": {"OEt": "ethoxo", "OH": "hydroxo"}, "about": "Each species is calculated as one uncharged molecule in vacuum, in its lowest form found, whatever its form in a real solid, liquid or vapour. Molecules are chosen to fill series, and some have never been made.", "series": ["Loss of an alkene from OEt in M(OEt)3, in the gas", "Loss of an alkene from X in YX3, in the gas"], "method": {"program": "The DFT code, in Gaussian basis sets, with all electrons and scalar relativity (X2C).", "structures": "Shapes, conformers and spins were searched with the learned potential OrbMol-v2. The lowest few of each spin were then relaxed in PBE0-D3(BJ), which also gave the harmonic vibrations. That used x2c-TZVPPall on C and H, and the energies' basis on other atoms.", "energies": "Single points on those structures, each with a search for lower electronic states, in x2c-TZVPPall (quadruple zeta from K on) with added diffuse functions, and with no counterpoise correction. Open shells are unrestricted, and so is a singlet where that lowers it. Each species has the spin that is lowest in ωB97M-V, which is the main method. ωB97M(2) is a double hybrid.", "CCSD(T)": "On restricted Hartree–Fock orbitals, in x2c-TZVPPall, plus MP2's change on going to x2c-QZVPPall with added diffuse functions. Hf to Hg instead have cc-pwCVTZ-PP and cc-pwCVQZ-PP, with core potentials. The valence is correlated, with any shells just under it, and the rest is frozen. It isn't extrapolated to a complete basis.", "thermal_terms": "An ideal gas at 1 bar, of rigid rotors with PBE0-D3(BJ)'s unscaled harmonic vibrations. The entropy of modes under about 100 cm⁻¹ is damped by Grimme's formula. Only one conformer counts, so entropies and free energies of floppy molecules are rough. All the methods share these terms, and the spin–orbit shift.", "charges_and_bond_orders": "Intrinsic charges and spin populations come from the DFT code's own form of intrinsic atomic orbitals, and bond orders are Wiberg–Mayer indices in similar orbitals.", "spin_orbit_coupling": "Its shift is that of self-consistent two-component PBE0, in a triple-zeta basis with spin–orbit core potentials on heavy atoms. A light degenerate radical has its first-order lowering instead, and a free F, Cl or Br atom has its hydride's shift plus that lowering (an atom's from the DFT code's built-in PBE atom)."}, "check_against_measurements": "This kind of step is unchecked, as the check had no such case. On 16 measured enthalpies of reductive elimination (of H2, CH4, SiH4 or a halogen, mostly from groups 13 and 14), ωB97M-V is off by a mean of 11 kJ/mol (3.7%), and passes the marks that were set beforehand.", "check_of_the_search": "Of 139 random reactions that were searched again, with 2.5 times the effort and other random starts, 0 of 263 species and 2 of 32 saddles came out over 4 kJ/mol lower. The largest fall in a barrier was 41 kJ/mol (13%). The reaction enthalpies moved by a mean of 0.1 kJ/mol (0.04%). That leaves out 1 whose repeat hadn't ended.", "products_less_reactants": {"enthalpy_at_298_K_kJ_per_mol": {"ωB97M-V": 56.3, "PBE0-D3(BJ)": 71.8, "r²SCAN-D4": 64.9, "ωB97M(2)": 58.7, "CCSD(T)": 53.5}, "agreement": "The 5 values agree on its sign. They span 18 kJ/mol, or 33% of ωB97M-V's.", "its_parts_kJ_per_mol": {"ωB97M-V electronic energy": 68.8, "spin–orbit shift": 0.0, "PBE0-D3(BJ) zero-point energy": -15.7, "heating to 298 K": 3.1}, "PBE0-D3(BJ)_entropy_at_298_K_J_per_mol_K": 157, "ωB97M-V_Gibbs_energy_at_1_bar_kJ_per_mol": {"298 K": 9, "500 K": -25, "700 K": -60}, "D3(BJ)_dispersion's_part_of_PBE0's_value_kJ_per_mol": 6.5}, "barrier": {"path": "One step, in the reactant's spin, in which a hydrogen moves from the alkyl group's second carbon to the ligand's donor atom, whose bond to that group breaks. No other mechanism was searched, and one may be faster.", "search": "It's the lowest found in 48 tries with the learned potential OrbMol-v2, refined in PBE0-D3(BJ). Only the potential's own saddle, which lies close by, was followed downhill to both sides.", "check_against_measurements": "This kind of step is unchecked, as the check had no such case. A check on 9 measured activation energies (of β-hydride elimination from alkyls of B, Al and Ga, and of the decay of SiH4, Si2H6 and GeH4) missed its marks, as only 5 gave a saddle in PBE0. With ωB97M-V added for such saddles, 9 of the same cases give one, and ωB97M-V is off by a mean of 10 kJ/mol (6.3%), and most on Si2H6, whose saddle lies under its products. Its changes between like molecules are 83% off, and too few are clear for a verdict.", "from_the_separate_reactants_to_the_saddle_without_tunnelling": {"enthalpy_at_298_K_kJ_per_mol": {"ωB97M-V": 276.6, "PBE0-D3(BJ)": 273.6, "r²SCAN-D4": 266.1, "ωB97M(2)": 279.0, "CCSD(T)": 280.5}, "agreement": "The 5 values agree on its sign. They span 14 kJ/mol, or 5% of ωB97M-V's.", "its_parts_kJ_per_mol": {"ωB97M-V electronic energy": 296.7, "spin–orbit shift": 0.0, "PBE0-D3(BJ) zero-point energy": -20.7, "heating to 298 K": 0.5}, "PBE0-D3(BJ)_entropy_at_298_K_J_per_mol_K": 2, "ωB97M-V_Gibbs_energy_at_1_bar_kJ_per_mol": {"298 K": 276, "500 K": 276, "700 K": 275}, "D3(BJ)_dispersion's_part_of_PBE0's_value_kJ_per_mol": -0.4}, "saddle_in_PBE0-D3(BJ)": {"imaginary_wavenumber_cm⁻¹": 1480, "breaking": [{"bond": "C–H", "length_Å": 1.595, "order": 0.32}, {"bond": "O–C", "length_Å": 1.654, "order": 0.64}], "forming": [{"bond": "O–H", "length_Å": 1.121, "order": 0.49}], "moving_hydrogen's_intrinsic_charge_e": 0.34, "centre's_intrinsic_charge_e": 1.46, "atoms_Å": "Y 0.000 0.000 0.000; C 3.450 0.408 -2.274; C 2.022 0.787 -2.610; O 1.140 0.417 -1.600; H 3.772 0.903 -1.355; H 4.130 0.702 -3.077; H 3.537 -0.671 -2.132; H 1.728 0.305 -3.552; H 1.962 1.871 -2.778; C -1.223 1.862 3.556; C 0.132 1.796 2.882; O 0.087 1.056 1.705; H -1.956 2.337 2.900; H -1.582 0.860 3.797; H -1.169 2.440 4.481; H 0.488 2.812 2.669; H 0.860 1.346 3.570; C -2.835 -3.447 0.102; C -1.940 -2.957 -0.911; O -1.307 -1.671 -0.087; H -2.041 -2.158 0.607; H -2.571 -4.378 0.590; H -3.898 -3.306 -0.063; H -2.360 -2.476 -1.792; H -1.049 -3.535 -1.146"}}, "rates": {"method": "Transition-state theory for this one path, with no tunnelling or recrossing. It's capped where the step or its reverse would outrun the collisions of hard spheres 5 Å across. It's the forward rate alone, in the high-pressure limit, so a small molecule at a reactor's pressure can be far slower, and a surface far faster. The rates aren't checked against measurements, and an error of 10 kJ/mol changes one 8-fold at 300 °C. The methods share their entropies, whose error can be tenfold too, and isn't in the spread.", "200 °C": {"log10_of_the_rate_per_s": {"ωB97M-V": -17.5, "PBE0-D3(BJ)": -17.1, "r²SCAN-D4": -16.3, "ωB97M(2)": -17.7, "CCSD(T)": -17.9}, "spread_across_methods_in_powers_of_ten": 1.6, "in_ωB97M-V": {"set_by": "the saddle", "ΔH_kJ_per_mol": 277, "log10_of_the_prefactor_of_exp(−ΔH/RT)_per_s": 13.2}}, "300 °C": {"log10_of_the_rate_per_s": {"ωB97M-V": -12.1, "PBE0-D3(BJ)": -11.8, "r²SCAN-D4": -11.1, "ωB97M(2)": -12.3, "CCSD(T)": -12.4}, "spread_across_methods_in_powers_of_ten": 1.3, "in_ωB97M-V": {"set_by": "the saddle", "ΔH_kJ_per_mol": 278, "log10_of_the_prefactor_of_exp(−ΔH/RT)_per_s": 13.3}}, "400 °C": {"log10_of_the_rate_per_s": {"ωB97M-V": -8.2, "PBE0-D3(BJ)": -8.0, "r²SCAN-D4": -7.4, "ωB97M(2)": -8.4, "CCSD(T)": -8.5}, "spread_across_methods_in_powers_of_ten": 1.1, "in_ωB97M-V": {"set_by": "the saddle", "ΔH_kJ_per_mol": 278, "log10_of_the_prefactor_of_exp(−ΔH/RT)_per_s": 13.4}}}, "species": [{"species": "Y(OEt)3", "name": "triethoxoyttrium", "formula": "C6H15O3Y", "spin": "singlet", "starts_relaxed": {"by the learned potential": 48, "by DFT, until clearly higher": 3}, "in_PBE0-D3(BJ)": {"bonds_to_the_centre": [{"ligand": "OEt", "count": 3, "distances_Å": {"Y–O": 2.026}, "bond_order": 0.88, "relaxed_force_constant_N_per_m": 291, "ligand's_intrinsic_charge_e": -0.48}], "angles_degrees": {"O–Y–O": [120]}, "centre's_charge_e": {"intrinsic": 1.43, "Bader": 2.24}, "dipole_moment_D": 0.07, "highest_filled_level_eV": -7.09, "orbital_gap_eV": 5.71, "zero_point_energy_kJ_per_mol": 547.0, "entropy_at_298_K_J_per_mol_K": 557, "strongest_harmonic_infrared_bands_[cm⁻¹,km/mol]": [[515, 163], [1195, 1368], [2978, 342], [3002, 130], [3118, 236]], "atoms_Å": "Y 0.000 0.000 0.000; C 3.583 0.639 -2.094; C 2.152 0.981 -2.460; O 1.260 0.592 -1.473; H 3.869 1.137 -1.165; H 4.274 0.955 -2.880; H 3.695 -0.438 -1.954; H 1.896 0.495 -3.413; H 2.073 2.064 -2.631; C -1.543 1.493 3.584; C -0.163 1.654 2.978; O -0.053 1.001 1.759; H -2.304 1.910 2.921; H -1.771 0.436 3.741; H -1.610 2.006 4.547; H 0.057 2.724 2.851; H 0.589 1.265 3.679; C -2.753 -2.993 0.937; C -2.058 -2.693 -0.376; O -1.203 -1.605 -0.276; H -2.021 -3.218 1.715; H -3.423 -3.850 0.838; H -3.342 -2.133 1.264; H -2.813 -2.502 -1.152; H -1.498 -3.580 -0.703"}}, {"species": "Y(OH)(OEt)2", "name": "diethoxo(hydroxo)yttrium", "formula": "C4H11O3Y", "spin": "singlet", "starts_relaxed": {"by the learned potential": 40, "by DFT, until clearly higher": 3}, "in_PBE0-D3(BJ)": {"bonds_to_the_centre": [{"ligand": "OH", "count": 1, "distances_Å": {"Y–O": 2.028}, "bond_order": 0.9, "relaxed_force_constant_N_per_m": 295, "ligand's_intrinsic_charge_e": -0.5}, {"ligand": "OEt", "count": 2, "distances_Å": {"Y–O": 2.023}, "bond_order": 0.89, "relaxed_force_constant_N_per_m": 293, "ligand's_intrinsic_charge_e": -0.47}], "angles_degrees": {"O–Y–O": [119, 120, 121]}, "centre's_charge_e": {"intrinsic": 1.45, "Bader": 2.26}, "dipole_moment_D": 0.22, "highest_filled_level_eV": -7.18, "orbital_gap_eV": 5.82, "zero_point_energy_kJ_per_mol": 397.2, "entropy_at_298_K_J_per_mol_K": 495, "strongest_harmonic_infrared_bands_[cm⁻¹,km/mol]": [[604, 251], [1194, 632], [1223, 222], [2980, 229], [3119, 156]], "atoms_Å": "Y 0.000 0.000 0.000; O 0.303 0.256 -1.989; H 0.434 0.375 -2.923; C 1.631 -2.941 2.489; C 2.261 -1.689 1.912; O 1.368 -0.977 1.125; H 1.297 -3.605 1.688; H 2.345 -3.488 3.110; H 0.766 -2.684 3.103; H 3.146 -1.966 1.320; H 2.622 -1.055 2.734; C -3.239 0.083 2.635; C -2.864 1.045 1.525; O -1.703 0.657 0.873; H -2.437 0.023 3.375; H -4.152 0.406 3.142; H -3.407 -0.919 2.234; H -2.737 2.052 1.946; H -3.693 1.113 0.807"}}, {"species": "C2H4", "name": "ethylene", "formula": "C2H4", "smiles": "C=C", "spin": "singlet"}], "run_times": ["search over shapes, conformers and spins, with the learned potential OrbMol-v2, 3 runs (6 to 25 atoms): 14 to 136 s each on 4 vCPUs (AMD EPYC).", "PBE0-D3(BJ) relaxations and vibrations, in the DFT code (25 atoms): 295 s on 16 vCPUs (AMD EPYC).", "single points in four functionals, with PBE0's charges and bond orders, in the DFT code, 2 runs (25 atoms): 121 to 135 s each on 16 vCPUs (AMD EPYC).", "PBE0-D3(BJ) relaxations and vibrations, in the DFT code (19 atoms): 294 s on 8 vCPUs (AMD EPYC).", "single points in four functionals, with PBE0's charges and bond orders, in the DFT code (19 atoms): 196 s on 8 vCPUs (AMD EPYC).", "PBE0-D3(BJ) relaxations and vibrations, in the DFT code (6 atoms): 10 s on 4 vCPUs (AMD EPYC).", "single points in four functionals, with PBE0's charges and bond orders, in the DFT code (6 atoms): 17 s on 4 vCPUs (AMD EPYC).", "PBE0 single points without and with spin–orbit coupling, in the DFT code, 3 runs (19 to 25 atoms): 16 to 38 s each on 8 vCPUs (AMD EPYC).", "CCSD(T) in a triple-zeta basis, and MP2 in a quadruple-zeta one, in the DFT code, 2 runs (25 atoms): 31 to 35 s each on one H200.", "CCSD(T) in a triple-zeta basis, and MP2 in a quadruple-zeta one, in the DFT code (19 atoms): 529 s on 16 vCPUs (AMD EPYC).", "PBE0 single points without and with spin–orbit coupling, in the DFT code (6 atoms): 3 s on 4 vCPUs (AMD EPYC).", "CCSD(T) in a triple-zeta basis, and MP2 in a quadruple-zeta one, in the DFT code (6 atoms): 5 s on 4 vCPUs (AMD EPYC).", "search for the saddle point, with the learned potential OrbMol-v2 (25 atoms): 592 s on 4 vCPUs (AMD EPYC).", "PBE0-D3(BJ) saddle search and vibrations, in the DFT code (25 atoms): 161 s on 16 vCPUs (AMD EPYC)."]}